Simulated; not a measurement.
{"formula": "CaMg2Pd3", "space_group": "P4/mmm", "property": "plasma frequency and Fermi velocity", "method": {"name": "r²SCAN", "program": "The DFT code and BoltzTraP2 26.3.1", "known_error": "In our tests on 28 metals, its plasma frequencies missed the measured ones by 13% in the median and were mostly too high, most of all in the magnets Fe and FeSn, at 1.7 and 2.6 times the measured."}, "notes": ["BoltzTraP2 interpolated the bands from 3087 irreducible k-points. The sums over the Fermi surface are at 300 K, without spin–orbit coupling. The plasma frequency is Drude's, unscreened. All electrons are taken to have one mean free path λ, which isn't calculated. Correlations that make electrons heavier are left out."], "structure": {"cell": {"a": 3.245, "c": 10.004}, "sites": [["Ca", "1a", 0, 0, 0], ["Mg", "2g", 0, 0, 0.3454], ["Pd", "1d", 0.5, 0.5, 0.5], ["Pd", "2h", 0.5, 0.5, 0.1969]], "relaxed_in": "r²SCAN", "starting_structure": "a calculated one from the Alexandria database"}, "values": {"plasma_frequency_eV": 6.04, "rms_fermi_velocity_1e5_m_per_s": 8.28, "resistivity_times_mean_free_path_1e-16_ohm_m2": 11.7, "lowest_plasma_frequency_eV": 5.89, "highest_plasma_frequency_eV": 6.12, "resistivity_times_mean_free_path_along_best_axis_1e-16_ohm_m2": 11.0, "resistivity_times_mean_free_path_along_worst_axis_1e-16_ohm_m2": 13.3}, "ground_state": {"method": "r²SCAN", "program": "dft", "energy_above_hull_meV_per_atom": 42, "magnetic_order": "none"}, "notes_on_the_results": {"notes": ["The plasma frequency is 6.12 eV in the ab plane and 5.89 along c, with a root mean square of 6.04. On their own k-mesh, these sums have 0.36 states per eV and atom at the Fermi level.", "The resistivity times λ is 11.0 × 10⁻¹⁶ Ω m² in the ab plane and 13.3 along c, with a harmonic mean of 11.7."]}, "run_times": {"this_property": ["r²SCAN single point with band energies, 6 runs (6 atoms, 432 k-points): from 10 s (bands at 84 k-points) to 28 s (bands at 320 k-points) on 4 vCPUs (AMD EPYC), summing to 2.3 min.", "r²SCAN single point with band energies, 4 runs (6 atoms, 432 k-points): from 7 s (bands at 462 k-points) to 17 s (bands at 1,544 k-points) on 16 vCPUs (AMD EPYC), summing to 48 s.", "BoltzTraP2, band interpolation and Boltzmann transport, 5 runs (6 atoms, 6 bands): from 10 s (192 irreducible k-points) to 72 s (3,087 irreducible k-points) on 4 vCPUs (AMD EPYC), summing to 2.1 min.", "Together these used 30 vCPU-minutes."]}}